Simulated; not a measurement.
{"film": "amorphous In₂O₃", "defect": "one added H", "method": "Plane-wave PAW DFT in VASP 6.6.1, with the potentials In_d, Ga_d_GW, Zn, O and H, at 450 eV, in a periodic amorphous cell of about 72 metal atoms, made self-consistent at the one k-point (¼, ¼, ¼). Each run begins with a rough one in PBEsol, which in a charged cell gives a BRMIX warning, as it starts from neutral atoms. Every run is a single point at a structure that r²SCAN relaxed in our DFT code, in a cell that a learned potential had quenched. A defect's structure is a minimum from a search about one site. It needn't be the lowest there, nor its charge the stable one. The cell has one defect for about 100 O, and a uniform background cancels any charge. Its O are matched to the perfect film's by the least movement, which also names any vacant site, and a distance from the defect is from the nearest of that site and its H. r²SCAN and LAK are meta-GGAs, and HSE06 is a screened hybrid. A shift is a core electron's binding energy, as XPS sees it, less its element's mean in the perfect cell. An initial-state shift has no hole, and is that of the depth of r²SCAN's 1s level, for the metals too. A shift with the hole comes from the cost in total energy of taking an electron from one atom's O 1s, In 3d, Ga 2p or Zn 2p shell and out of the cell, while the valence electrons relax, without spin, and the atoms and the other core electrons are held. That cost less the 1s level's depth is set against its mean over eight O, or two atoms of that metal, drawn at random from the perfect cell, and the difference is added to the initial-state shift. A defect's cell is aligned with the perfect one on the levels of the half of the atoms that lie furthest from the defect. The atoms described are any hydroxyl's O, the nearest metal to any H on metal and, where electrons are trapped, the nearby metal or pair of metals whose spheres gain most s electrons in r²SCAN. Beside an H, those must also match the metals that hold the electrons in our DFT code. If that leaves no O or no metal, the most changed one is added, which is that within 4 Å whose 1s level the defect moves most, up or down. In, Ga and Zn count as bonded to O within 2.65, 2.35 and 2.5 Å, and to H within 2.45, 2.2 and 2.25, and H to O within 1.3.", "film's_making": "The film is modelled by 7 cubic, periodic and stoichiometric cells of 180 atoms, with no surface and no hydrogen of their own. A learned potential cooled each from a melt, at 30 K/ps from 1,900 to 700 K, at no pressure. Most compositions were cooled more slowly, but those like this one then tend to crystallise. 5 more of this film's cells were dropped for beginning to crystallise. r²SCAN relaxed the cells to zero pressure, though a cube keeps a shear stress of about 1 GPa, and aged them: it put a vacancy (neutral, and +2) or a proton at each O, or a hydride beside each metal atom, relaxed, undid that and relaxed again, and kept any form that was over 0.04 eV lower with no O–O or metal–metal bond. A wider search can still find lower ones. A sputtered or ALD film isn't made so, and its structure may differ.", "known_errors": "An initial-state shift can have the wrong sign beside a defect: in our first 450 or so defects, r²SCAN's hole added 0.4 to 1.0 eV at a hydroxyl, and took 0.3 to 1.0 eV from a metal with trapped electrons, 0.2 ± 0.1 from a hydride's metal and 0.1 ± 0.2 from an O beside a vacancy. Beside a charged defect that was alone, with no free carriers, the shifts would be roughly 0.2 eV higher for each positive charge and lower for each negative one, which can be 100% of them, and that isn't added. The few drawn atoms leave the zero of the shifts with a hole unsure by about 0.04 eV, or 8% of a shift of 0.5 eV. In five defects' cells, a cutoff of 600 eV or four k-points moved r²SCAN's shifts by at most 0.01 eV, or 2% of their mean size. Between gases, such shifts were within about 5% of those of PySCF with all electrons, though each metal had only two or three gases. No larger cell was tried, and no second code has repeated a film.", "lab_check": "Against hydroxyls' measured O 1s shifts in eight crystalline hydroxides and oxyhydroxides, r²SCAN's were 14% (0.16 eV) off on average, mostly too small, which passes our bar of 25%. LAK's and HSE06's were 12% off. In amorphous InGaZnO₄, ZnGa₂O₄ and ZnAl₂O₄, seven separations of O 1s from a metal's line, less the same in that metal's own oxide, were 92% (0.23 eV) off in r²SCAN, which misses that bar, though the sources themselves scatter by 0.1 to 0.3 eV. The shifts of metal–metal bonds in GaSe and InSe had the right sign and were 33% too small, but are too few for a test. No shift at a vacancy or a hydride was checked.", "series": "XPS shifts: added H atoms in amorphous In₂O₃", "cell": {"name": "cell 5, site 174", "atoms_with_no_defect": "In72 O108", "side_Å": 13.43, "film's_density_g/cm³": 6.77}, "charge": "−1", "hydrogen_is": "a hydroxyl", "atoms_within_4_Å_of_the_defect_or_described_below,_by_their_numbers_in_this_cell,_xyz_in_Å": "H 180: 0.00 0.00 0.00; O 74: 0.54 0.75 -0.32; O 179: -1.09 -1.58 -0.57; In 60: 1.87 0.07 -1.86; O 109: -2.32 1.36 -0.03; In 54: 0.49 2.54 0.90; O 111: 1.78 -1.87 -1.07; O 117: 0.19 1.25 2.53; O 156: 0.32 -1.53 2.48; In 71: -2.87 -0.64 -0.10; In 20: -0.84 -2.86 1.10; In 40: 0.00 -2.38 -2.12; In 39: 1.95 -0.21 2.61; O 178: -2.34 -1.44 1.79; In 22: -1.67 2.46 -1.72; O 174: 1.52 2.08 -2.33; In 18: -1.23 -0.31 3.25; O 108: 0.80 -0.93 -3.53; O 121: -0.55 3.74 -0.47; In 24: 3.65 1.29 0.92; O 92: -1.45 1.28 -3.49", "about_this_form": ["Its H is bonded as at charge +1, and metals nearby trap the two further electrons. Except in Ga-rich films with no In, such forms nearly always lie over their site's form at +1 in HSE06, even with the Fermi level at the conduction edge.", "The film doesn't go back once this defect is undone, so its changes include a lasting rearrangement."], "atoms": [{"line": "O 1s of atom 74", "is": "a hydroxyl's O", "neighbours_(and_how_many_O_each_metal_has)": "In at 2.15 Å (5 O), In at 2.17 Å (5 O); H at 0.974 Å", "from_the_defect_Å": 0.97, "in_the_perfect_film": "In at 2.13 Å (6 O), In at 2.22 Å (5 O), In at 2.34 Å (5 O), In at 2.35 Å (6 O)", "moved_from_there_Å": 1.89, "initial-state_shift_in_r²SCAN_eV": 0.38, "of_which_the_change_from_the_perfect_film_eV": 0.01, "shift_with_the_hole_eV": {"r²SCAN": 1.09, "LAK": 1.22, "HSE06": 1.08}}, {"line": "In 3d of atom 24", "is": "a metal with a share of the trapped electrons", "neighbours": "O at 2.06, 2.15, 2.28 and 2.52 Å; nearest metal In at 2.83 Å", "from_the_defect_Å": 3.98, "in_the_perfect_film": "O at 2.09, 2.13, 2.15, 2.20, 2.28 and 2.43 Å; nearest metal In at 3.07 Å", "moved_from_there_Å": 0.62, "s_electrons_gained_in_r²SCAN": 0.14, "initial-state_shift_in_r²SCAN_eV": 0.46, "of_which_the_change_from_the_perfect_film_eV": 0.35, "shift_with_the_hole_eV": {"r²SCAN": -0.08, "LAK": -0.11, "HSE06": -0.09}}, {"line": "In 3d of atom 39", "is": "a metal with a share of the trapped electrons", "neighbours": "O at 2.10, 2.20, 2.27 and 2.29 Å; nearest metal In at 2.83 Å", "from_the_defect_Å": 3.26, "in_the_perfect_film": "O at 2.11, 2.20, 2.20, 2.23, 2.25 and 2.35 Å; nearest metal In at 3.20 Å", "moved_from_there_Å": 0.14, "s_electrons_gained_in_r²SCAN": 0.12, "initial-state_shift_in_r²SCAN_eV": 0.35, "of_which_the_change_from_the_perfect_film_eV": 0.26, "shift_with_the_hole_eV": {"r²SCAN": -0.19, "LAK": -0.23, "HSE06": -0.22}}], "other_atoms_within_4_Å": {"columns": "the atom (and its neighbours), its distance from the defect in Å, its initial-state shift in r²SCAN, and the change in that from the perfect film, in eV", "rows": ["O 179 (In3) 2.00 -0.12 0.40", "In 60 (5 O) 2.64 0.05 0.19", "O 109 (In3) 2.69 -0.25 0.10", "In 54 (5 O) 2.74 0.05 -0.29", "O 111 (In3) 2.80 -0.04 0.17", "O 117 (In4) 2.83 -0.09 -0.10", "O 156 (In4) 2.94 -0.42 0.09", "In 71 (5 O) 2.94 -0.13 0.29", "In 20 (6 O) 3.17 -0.28 0.21", "In 40 (5 O) 3.18 -0.16 0.28", "O 178 (In4) 3.28 0.22 0.23", "In 22 (5 O) 3.44 0.06 0.30", "O 174 (In3) 3.47 -0.18 0.06", "In 18 (6 O) 3.49 0.00 0.08", "O 108 (In4, was In3) 3.74 -0.21 0.42", "O 121 (In4, was In3) 3.81 0.33 0.38", "O 92 (In4) 3.99 0.35 0.19"]}, "initial-state_shifts_in_r²SCAN_of_the_cell's_107_O_other_than_a_hydroxyl's": {"mean_change_from_the_perfect_film_of_the_10_within_4_Å_eV": 0.19, "greatest_eV": {"here": 0.68, "at_the_same_sites_in_the_perfect_film": 0.71}, "number_over_+0.8_eV": {"here": 0, "at_the_same_sites_in_the_perfect_film": 0}}, "rough_addition_to_the_shifts_beside_the_defect_if_it_were_alone,_with_no_background_or_free_carriers,_as_a_point_charge_in_the_film's_calculated_static_permittivity_eV": -0.16, "mean_seconds_for_one_hole_on_16_vCPUs,_with_the_last_two_starting_from_r²SCAN's_orbitals": {"the start in PBEsol": 197, "r²SCAN": 296, "LAK": 390, "HSE06": 1946}, "run_times": ["r²SCAN ground state, with core levels and field gradients, in VASP, 2 runs (180 to 181 atoms): 396 to 911 s each on 16 vCPUs (AMD EPYC).", "single points with a core hole in r²SCAN, then LAK, then HSE06, in VASP, 3 runs (181 atoms): 2,381 to 3,440 s each on 16 vCPUs (AMD EPYC, Intel Xeon).", "LAK ground state, with core levels and field gradients, in VASP (181 atoms): 743 s on 16 vCPUs (AMD EPYC).", "HSE06 ground state, with core levels and field gradients, in VASP (181 atoms): 2,486 s on 16 vCPUs (Intel Xeon)."]}